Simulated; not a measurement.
{"formula": "SrCu2P4", "space_group": "Fddd", "property": "orbital make-up of the electronic states", "method": {"name": "r²SCAN, with Löwdin's projections of the states", "program": "our DFT code", "known_error": "In our tests on 61 crystals, our DFT code and VASP agreed within 0.05 eV on a centre and 1 point on a share nine times in ten, but another choice of orbitals often changes a share by 10 to 60% of itself, and typically moves a centre by 0.1 eV, or by 0.3 for an early metal's d and 0.7 for a metal's p."}, "notes": ["Our DFT code projects the states on free atoms' orbitals, made orthogonal by Löwdin's method, and our own script averages over energy, so counts and shares are approximate.", "A shell's centre is the mean energy of the middle 80% of its filled states, over all its element's atoms, and its marks are the means around their 10% and 90% points. Its count includes its share of the bonds, so a formally empty shell has one too.", "Energies are from the Fermi level, and states are counted down to −12 eV, or −17 for P 3p. A shell may have gaps between its marks, so its centre is a mean and needn't be a level. Weight in a distant band can pull a mark far out, and the centre too.", "Densities of states are of both spins, and are converged to about 5%, except beside narrow peaks and in dips. Those at the Fermi level are averaged over about 0.1 eV, so beside a steep edge they take in its tail.", "The rest of the states lies in shells that aren't named, such as most elements' outer s, or in no orbital, as between the atoms. Most metals' empty p shells aren't projected on, so their neighbours' counts and shares take in part of that weight.", "The empty d shell of Sr is projected on for the shares, and not for the counts.", "The d shell of Sr is wide enough to take in part of the neighbours' states, so its weight at the Fermi level can be too high."], "values": {"filled_shells": {"Cu 3d": {"electrons_per_atom": 9.7, "centre_eV": -3.69, "lower_mark_eV": -5.1, "upper_mark_eV": -2.2}, "P 3p": {"electrons_per_atom": 3.9, "centre_eV": -4.56, "lower_mark_eV": -8.9, "upper_mark_eV": -1.3}}, "states_at_the_fermi_level_per_eV_per_atom": 0.12, "mean_states_per_eV_per_atom_in_ranges_from_the_fermi_level": {"−1.5 to 0 eV": 0.28, "−0.3 to 0 eV": 0.17, "0 to 0.3 eV": 0.091, "0 to 1.5 eV": 0.22}, "shares_at_the_fermi_level_percent": {"P 3p": 58, "Cu 3d": 12, "Sr 4d": 9, "the rest": 20}, "states_at_the_fermi_level_per_eV_per_atom_of_its_element": {"Sr 4d": 0.082, "Cu 3d": 0.054, "P 3p": 0.13}}, "structure": {"origin_choice": 2, "cell": {"a": 5.341, "b": 9.871, "c": 19.217}, "sites": [["Sr", "8a", 0.125, 0.125, 0.125], ["Cu", "16g", 0.125, 0.125, 0.5015], ["P", "32h", 0.0547, 0.3121, 0.5721]], "relaxed_in": "r²SCAN", "starting_structure": "a calculated one, made by putting other elements into a structure from the Materials Project or the Crystallography Open Database and relaxing it with the learned potential PET-OMat"}, "ground_state": {"method": "r²SCAN", "program": "our DFT code", "energy_above_hull_meV_per_atom": 0, "magnetic_order": "none"}, "notes_on_the_results": {"notes": ["Within 1.5 eV of the Fermi level the density of states, per eV and atom and averaged over about 0.1 eV, is highest (0.48) at the upper end of that range. Within 1.5 eV of the Fermi level it is lowest (0.090) at +0.20 eV."]}, "run_times": {"this_property": ["Our DFT code, r²SCAN single point with density of states, 2 runs (14 atoms, 8×8×8 k-mesh, 15×15×15 k-mesh for the density of states): 57 to 65 s each on 16 vCPUs (AMD EPYC).", "Of these, the runs added for the analysis of the shells (methods run: r²SCAN) used 17 vCPU-minutes.", "Of these, the runs added for the analysis of the Fermi level (methods run: r²SCAN) used 15 vCPU-minutes.", "A calculation may also rest on runs that weren't added for it."]}}